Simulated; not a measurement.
{"formula": "PbCoF4", "space_group": "I4_1/a", "property": "effective masses", "method": {"name": "r²SCAN+U without spin–orbit coupling or phonons, as the bare bands' conductivity masses, averaged over each edge's carriers at 300 K", "program": "The DFT code and BoltzTraP2 26.3.1"}, "notes": ["A carrier's mass is the harmonic mean over directions.", "The distance to the next band is the least at one k-point, among the states within 0.1 eV of the edge.", "Spin–orbit coupling on its heavy atoms can change the masses markedly.", "The moments are held in their order, which a real crystal may have lost at 300 K. Another order, even of nearly the same energy, can halve or double a heavy mass.", "These masses can depend strongly on the U, and with the same U two codes differed by a quarter in one of our tests. Real carriers in such a crystal may hop as small polarons, which are left out.", "Coordinates of k are in the reciprocal axes of the conventional cell.", "The remaining notes are on the crystal's structure and ground state.", "In our tests on five chlorides and bromides, the gap in r²SCAN with a U was up to 1.5 eV too narrow. We have tested no fluoride, whose gap may be several eV too narrow.", "With spin–orbit coupling a gap in r²SCAN+U is usually too narrow, so it needn't be nearer the real one than the gap without.", "r²SCAN+U can choose the wrong magnetic order, or give one to a crystal that really has none."], "caution": "Some of these results are doubtful; see the notes after them.", "structure": {"origin_choice": 2, "cell": {"a": 5.535, "c": 11.656}, "sites": [["Pb", "4a", 0, 0.25, 0.125], ["Co", "4b", 0, 0.25, 0.625], ["F", "16f", 0.1758, 0.0091, 0.7145]], "relaxed_in": "r²SCAN+U (U = 2.3 eV on Co)", "starting_structure": "a calculated one from the Alexandria database"}, "values": {"electron_mass_mₑ": 2.1, "electron_masses_by_direction_mₑ": {"in the ab plane": 1.5, "along c": 13}, "electron_density_of_states_mass_mₑ": 5.8, "effective_density_of_conduction_states_at_300_K_per_cm3": 3.5e+20, "conduction_bottom_at": "near k = (0.04, 0.54, 0)", "distance_to_the_next_conduction_band_of_its_spin_eV": 0.2, "hole_mass_mₑ": 3.2, "hole_masses_by_direction_mₑ": {"in the ab plane": 2.4, "along c": 8.6}, "hole_density_of_states_mass_mₑ": 3.5, "effective_density_of_valence_states_at_300_K_per_cm3": 1.6e+20, "valence_top_at": "Γ", "distance_to_the_next_valence_band_of_its_spin_eV": 0.15}, "ground_state": {"method": "r²SCAN+U", "program": "dft", "energy_above_hull_meV_per_atom": 44, "magnetic_order": "antiferromagnetic"}, "notes_on_the_results": {"on_the_method": {"known_error": "We have no test on magnets or on bands as narrow as its holes', whose masses depend strongly on the functional and the U, and whose real carriers often hop as small polarons."}}, "run_times": {"this_property": ["r²SCAN+U single point with band energies, 5 runs (12 atoms, 200 k-points, spin-polarised): from 17 s (bands at 49 k-points) to 75 s (bands at 320 k-points) on 16 vCPUs (Intel Xeon), summing to 3.9 min.", "r²SCAN+U single point with band energies (12 atoms, 200 k-points, bands at 1 k-point, spin-polarised): 24 s on 4 vCPUs (Intel Xeon).", "BoltzTraP2, band interpolation and Boltzmann transport (12 atoms, 12 bands, 553 irreducible k-points): 7 s on 4 vCPUs (AMD EPYC).", "Together these used 64 vCPU-minutes."]}}